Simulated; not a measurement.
{"formula": "Zr2NiRh", "space_group": "Amm2", "property": "optical response and colour of a metal", "method": {"name": "r²SCAN", "program": "dft", "known_error": "In our tests on 21 metals, its reflectance near 633 nm missed the measured one by 4 percentage points in the median, but by 19 to 28 in copper, TiN and AuAl₂, and in an earlier test by 38 in VN."}, "notes": ["The spectrum is that of independent particles, without local fields or spin–orbit coupling. The free electrons' damping isn't calculated, but taken as 0.1 eV. The transitions between bands are smeared by 0.1 eV, and their lifetimes, which would smooth peaks and dips, are left out.", "A reflectance is a flat surface's at normal incidence, and the colour is that of its mirror reflection in daylight. They and ε are means over polarisations. The film is free-standing and has that mean ε, and the sunlight is AM1.5G. The sphere is far smaller than the wavelength, and a value for a range is a mean over photon energy.", "The lowest plasmon is taken as the first energy at which ε₁ rises through zero with an ε₂ under 2, or under 5 if that zero is sharp. The strongest peak of energy loss can lie far higher. Over 8 eV ε₁ often grazes zero, so the plasmon can be many eV wide, and another zero could have counted. Its energy hasn't been tested against measurement."], "structure": {"cell": {"a": 4.173, "b": 3.319, "c": 10.053}, "sites": [["Zr", "2a", 0, 0, 0], ["Zr", "2b", 0.5, 0, 0.2811], ["Ni", "2a", 0, 0, 0.7302], ["Rh", "2b", 0.5, 0, 0.553]], "relaxed_in": "r²SCAN", "starting_structure": "a guess, made by putting other elements into another crystal's structure, and relaxing or resizing it with learned potentials"}, "values": {"unscreened_plasma_energy_of_free_electrons_eV": 4.04, "least_unscreened_plasma_energy_over_polarisations_eV": 3.54, "polarisation_of_plasmon_and_onset": "along b", "lowest_plasmon_eV": 13.74, "interband_onset_eV": null, "reflectance_percent": {"450 nm": 50, "550 nm": 54, "633 nm": 57, "650 nm": 57}, "permittivity_at_633_nm": {"ε1": -0.37, "ε2": 22}, "interband_ε2": {"0.5 eV": 80, "0.75 eV": 51, "1 eV": 38, "1.25 eV": 29, "1.5 eV": 27, "2 eV": 22, "3 eV": 18, "5 eV": 11}, "plasmonic_quality_−ε1/ε2_at_633_nm": 0.02, "colour_CIELAB": {"L*": 78, "a*": 1, "b*": 4, "C*": 4}, "sunlight_absorbed_by_an_opaque_piece_percent": 41, "daylight_through_a_10_nm_film_percent": 22, "width_of_hyperbolic_range_eV": 0.0, "absorption_of_a_small_sphere_in_water_um2_per_um3": {"400 to 700 nm": 13, "700 to 1350 nm": 4.8}, "mean_interband_ε2_from_800_to_2500_nm": 42}, "ground_state": {"method": "r²SCAN", "program": "dft", "energy_above_hull_meV_per_atom": 18, "magnetic_order": "none"}, "notes_on_the_results": {"notes": ["The free electrons' plasma energy is 4.04 eV (4.2 along a, 4.3 along b and 3.5 along c). The plasmon is given for light polarised along b, where the crystal conducts best. That polarisation's ε₁ first rises through zero at 2.81 eV, but with an ε₂ of 16 that is too damped to count as a plasmon. The lowest zero that is sharp, or has little loss, is the plasmon at 13.74 eV.", "For light polarised along b, the ε₂ of the transitions between bands is already over 1 at 0.3 eV, the lowest energy that is looked at, so no onset is given. A clear window, in which it stays under 1 just above the plasmon, is looked for only where the plasmon lies under 5 eV.", "At 633 nm, by axis, ε is 3.6 + 24i along a, −8.0 + 21i along b and 3.3 + 22i along c. Depending on the polarisation, it reflects 55% along a, 63% along b and 53% along c, a contrast of 10 points.", "The absorption of a small sphere of it in water has no strong, clear peak between 0.5 and 5 eV, but rises to 45 μm² per μm³ by 5 eV. The sphere's plasmon needs ε₁ near −3.5 and a small ε₂.", "From 1.07 eV to 2.80 eV, ε₁ is negative for one polarisation and positive for another, and that is the widest of several such stretches. But to count as hyperbolic it has to be larger in size than ε₂ in both, and no such range is 0.05 eV wide. Within that stretch it comes nearest at 1.37 eV, where ε is 0.08 + 25i along a, −9.1 + 31i along b and 7.0 + 25i along c."]}, "run_times": {"this_property": ["r²SCAN single point with independent-particle optics (4 atoms, 864 k-points, 432-point k-mesh for the optics, 73 bands, k·p interpolation between the k-points): 56 s on 4 vCPUs (AMD EPYC)."]}}